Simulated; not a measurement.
{"formula": "La2YPd9", "space_group": "P4/mmm", "property": "optical response and colour of a metal", "method": {"name": "r²SCAN", "program": "dft", "known_error": "In our tests on 21 metals, its reflectance near 633 nm missed the measured one by 4 percentage points in the median, but by 19 to 28 in copper, TiN and AuAl₂, and in an earlier test by 38 in VN."}, "notes": ["The spectrum is that of independent particles, without local fields or spin–orbit coupling. The free electrons' damping isn't calculated, but taken as 0.1 eV. The transitions between bands are smeared by 0.1 eV, and their lifetimes, which would smooth peaks and dips, are left out.", "A reflectance is a flat surface's at normal incidence, and the colour is that of its mirror reflection in daylight. They and ε are means over polarisations. The film is free-standing and has that mean ε, and the sunlight is AM1.5G. The sphere is far smaller than the wavelength, and a value for a range is a mean over photon energy.", "r²SCAN misplaces the f levels of La, so the transitions from or to them are unreliable.", "The lowest plasmon is taken as the first energy at which ε₁ rises through zero with an ε₂ under 2, or under 5 if that zero is sharp. The strongest peak of energy loss can lie far higher."], "structure": {"cell": {"a": 4.169, "c": 12.481}, "sites": [["La", "2g", 0, 0, 0.3291], ["Y", "1a", 0, 0, 0], ["Pd", "1c", 0.5, 0.5, 0], ["Pd", "2e", 0, 0.5, 0.5], ["Pd", "2h", 0.5, 0.5, 0.3311], ["Pd", "4i", 0, 0.5, 0.1607]], "relaxed_in": "r²SCAN", "starting_structure": "a calculated one from the Alexandria database"}, "values": {"unscreened_plasma_energy_of_free_electrons_eV": 4.04, "least_unscreened_plasma_energy_over_polarisations_eV": 3.57, "polarisation_of_plasmon_and_onset": "across c", "lowest_plasmon_eV": 1.05, "interband_onset_eV": null, "width_of_clear_window_above_plasmon_eV": 0.39, "reflectance_percent": {"450 nm": 53, "550 nm": 50, "633 nm": 49, "650 nm": 49}, "permittivity_at_633_nm": {"ε1": 21, "ε2": 19}, "interband_ε2": {"0.5 eV": 7.2, "0.75 eV": 1.6, "1 eV": 0.75, "1.25 eV": 0.55, "1.5 eV": 1.8, "2 eV": 20, "3 eV": 19, "5 eV": 12}, "colour_CIELAB": {"L*": 76, "a*": 1, "b*": -3, "C*": 3}, "sunlight_absorbed_by_an_opaque_piece_percent": 52, "daylight_through_a_10_nm_film_percent": 19, "width_of_hyperbolic_range_eV": 0.0, "absorption_of_a_small_sphere_in_water_um2_per_um3": {"400 to 700 nm": 8.7, "700 to 1350 nm": 6.5}, "mean_interband_ε2_from_800_to_2500_nm": 1.6}, "ground_state": {"method": "r²SCAN", "program": "dft", "energy_above_hull_meV_per_atom": 1, "magnetic_order": "none"}, "notes_on_the_results": {"notes": ["The free electrons' plasma energy is 4.04 eV (4.3 across c and 3.6 along c). The plasmon is given for light polarised across c, where the crystal conducts best. With the transitions between bands, the lowest plasmon lies at 1.05 eV, where that polarisation's ε₁ rises through zero and ε₂, with the free electrons' part, is 2.2. With such a loss a zero counts only if its width is under a fifth of its energy, and this one's width is 0.10 eV, which depends on the assumed damping. By axis, the lowest plasmons are: 1.05 eV across c and 1.06 eV along c.", "Up to 8 eV, the mean ε₂ of the transitions between bands has a local peak of 24 at 2.6 eV. For light polarised across c, the ε₂ of the transitions between bands is already over 1 at 0.3 eV, the lowest energy that is looked at, so no onset is given. But it falls under 1 higher up. Counting only energies below 5 eV, it stays there longest from 0.83 eV, and that stretch ends at 1.44 eV. It stays under 1 from the plasmon up to 1.44 eV, which is a clear window of 0.39 eV.", "Between 0.5 and 5 eV, a small sphere of it in water absorbs with its most prominent peak at 0.99 eV, where its cross-section for each volume is 42 μm² per μm³ and ε is −3.6 + 2.2i for the polarisation that absorbs most. The sphere's plasmon needs ε₁ near −3.5 and a small ε₂.", "From 3.33 eV to 3.50 eV, ε₁ is negative for one polarisation and positive for another, and that is the widest of several such stretches. But to count as hyperbolic it has to be larger in size than ε₂ in both, and no such range is 0.05 eV wide. Within that stretch it comes nearest at 3.44 eV, where ε is −0.10 + 15i across c and 0.49 + 15i along c."]}, "run_times": {"this_property": ["r²SCAN single point with independent-particle optics (12 atoms, 288 k-points, 237 bands, k·p interpolation between the k-points): 3.8 min on 4 vCPUs (AMD EPYC)."]}}